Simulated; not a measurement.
{"formula": "BaAu4Ga4", "space_group": "P4_2/nmc", "property": "relaxed structure and formation energy", "method": {"name": "r²SCAN", "program": "our DFT code", "known_error": "On alloys and other crystals with few anions or none in our tests, it missed measured formation enthalpies by 0.05 eV per atom and volumes by 1.5% on average. Its competing phases and elements may have used any of our builds. Put on one zero, their energies agreed within 0.13 meV per atom in nine of ten, but about one magnetic run in fifty ended in another state."}, "notes": ["A learned potential took the relaxation's first steps, and DFT finished it. No distortion of lower symmetry was looked for, except any that an order of spins or orbitals brings, so the crystal may be unstable against one.", "The values with spin–orbit coupling rest on a further run, with no atom moved. All the others leave it out. In our tests on six compounds, our DFT code and VASP differed by 0.01 eV per atom on average in the coupling's effect on the formation energy.", "The hull is built from a list of measured and predicted phases of these elements, in the same method. Most of those were relaxed by a learned potential and then loosely by DFT, which in a few left the potential's cell as it was.", "In our tests the cohesive energies of 22 transition metals missed by 0.4 eV per atom on average, and a compound carries its elements' errors in proportion.", "The states at the Fermi level are averaged over about 0.1 eV.", "The formation energy is relative to bcc Ba, fcc Au and α-Ga.", "Our list of phases has no other structure of this formula, so none was compared."], "structure": {"origin_choice": 2, "cell": {"a": 6.497, "c": 8.884}, "sites": [["Ba", "2a", 0.75, 0.25, 0.75], ["Au", "8g", 0.25, 0.0378, 0.5781], ["Ga", "8g", 0.25, 0.0189, 0.8721]], "relaxed_in": "r²SCAN", "before_relaxation": {"source": "a calculated one from the Alexandria database", "space_group": "P4_2/nmc", "origin_choice": 2, "cell": {"a": 6.599, "c": 8.964}, "sites": [["Ba", "2a", 0.75, 0.25, 0.75], ["Au", "8g", 0.25, 0.0376, 0.5782], ["Ga", "8g", 0.25, 0.0193, 0.8721]]}}, "values": {"formation_energy_eV_per_atom": -0.465, "energy_above_hull_meV_per_atom": 4, "cohesive_energy_eV_per_atom": 3.47, "band_gap_eV": 0.0, "states_at_fermi_level_per_eV_per_atom": 0.4, "unenhanced_sommerfeld_coefficient_mJ_per_K2_per_mol_of_atoms": 0.95, "density_g_per_cm3": 10.66, "volume_Å3_per_atom": 20.83, "magnetic_order": "none", "formation_energy_with_spin_orbit_eV_per_atom": -0.48, "band_gap_with_spin_orbit_eV": 0.0, "states_at_fermi_level_with_spin_orbit_per_eV_per_atom": 0.4, "dimensions_of_bonding": 3, "is_polar": false, "nearest_neighbours_Å": {"Au–Ga": 2.6, "Ba–Au": 3.46}, "neighbours": {"Ba": "12 Au (4 at 3.46 and 8 at 3.84 Å) and 12 Ga (8 at 3.74 and 4 at 3.78 Å)", "Au": "5 Ga (2 at 2.60, 1 at 2.61 and 2 at 2.74 Å), 1 Au at 2.76 Å and 3 Ba (1 at 3.46 and 2 at 3.84 Å) [3 more Au at 3.57 to 3.74 Å]", "Ga": "5 Au (2 at 2.60, 1 at 2.61 and 2 at 2.74 Å), 3 Ga (1 at 3.00 and 2 at 3.29 Å) and 3 Ba (2 at 3.74 and 1 at 3.78 Å) [1 more Ga at 3.49 Å]"}, "lowest_mixture_of_other_formulas": [{"formula": "BaAu3Ga2", "space_group": "Cmcm", "share_of_atoms": 0.667, "formation_energy_eV_per_atom": -0.591, "structure_is_from": "Alexandria"}, {"formula": "AuGa2", "space_group": "Fm-3m", "share_of_atoms": 0.333, "formation_energy_eV_per_atom": -0.225, "structure_is_from": "the Materials Project"}], "energy_above_that_mixture_meV_per_atom": 4}, "notes_on_the_results": {"notes": ["The relaxed crystal is itself among the listed phases, one from Alexandria.", "No lower state came from starting with parallel spins."]}, "run_times": {"relaxation_and_ground_state": ["The learned potential PET-MAD, first guess at the structure, which DFT may not use (18 atoms): 11 s on 4 vCPUs (AMD EPYC).", "Our DFT code, r²SCAN single point, 3 runs (18 atoms): from 11 s (96 k-points, light settings) to 48 s (256 k-points) on 4 vCPUs (Intel Xeon 6975P-C), summing to 85 s.", "Our DFT code, r²SCAN single point (18 atoms, 96 k-points, spin-polarised, light settings): 18 s on 16 vCPUs (Intel Xeon).", "Our DFT code, r²SCAN single point (18 atoms, 96 k-points, spin-polarised, light settings): 3 s on one H100 GPU.", "Our DFT code, r²SCAN relaxation, 2 runs (18 atoms): 11 s (96 k-points, 5 steps) and 21 s (256 k-points, 4 steps) on 16 vCPUs (AMD EPYC).", "Our DFT code, r²SCAN single point with band energies (18 atoms, 108 k-points, bands at 88 k-points): 24 s on 16 vCPUs (AMD EPYC).", "Our DFT code, r²SCAN single point with density of states (18 atoms, 64 k-points, 512-point k-mesh for the density of states): 35 s on 4 vCPUs (AMD EPYC 9R45).", "Our DFT code, r²SCAN+SOC single point with density of states (18 atoms, 64 k-points, 512-point k-mesh for the density of states): 71 s on 16 vCPUs (AMD EPYC).", "Together these used 47 vCPU-minutes and 3 s of an H100."]}}